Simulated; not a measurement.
{"formula": "Tl6MnTaS8", "space_group": "P-43m", "property": "refractive index and optical absorption", "method": {"name": "r²SCAN+rVV10 by independent particles, moved to HSE06's gap, without excitons, local fields, phonons or spin–orbit coupling", "program": "dft", "known_error": "Our tests don't cover a spectrum that fails its checks."}, "notes": ["HSE06 can hold up moments and open a false gap in a compound that is really a metal, as many with one d electron or a mixed valence are.", "The remaining notes are on the crystal's structure and ground state.", "The ground state's two gaps alone don't show whether spin–orbit coupling has inverted the bands.", "r²SCAN+rVV10 can choose the wrong magnetic order, or give one to a crystal that really has none."], "caution": "Some of these results are doubtful; see the notes after them.", "structure": {"cell": {"a": 7.565}, "sites": [["Tl", "3c", 0, 0.5, 0.5], ["Tl", "3d", 0.5, 0, 0], ["Mn", "1a", 0, 0, 0], ["Ta", "1b", 0.5, 0.5, 0.5], ["S", "4e", 0.1612, 0.1612, 0.1612], ["S", "4e", 0.6736, 0.6736, 0.6736]], "relaxed_in": "r²SCAN+rVV10", "starting_structure": "a calculated one, made by putting other elements into a structure from the Materials Project or the Crystallography Open Database and relaxing it with the learned potential PET-OMat"}, "values": {"refractive_index_at_589_nm": null, "onset_of_direct_absorption_at_1_per_μm_eV": null}, "ground_state": {"method": "r²SCAN+rVV10", "program": "dft", "energy_above_hull_meV_per_atom": 46, "magnetic_order": "ferromagnetic"}, "notes_on_the_results": {"notes": ["The unshifted direct gap is under 0.15 eV. The dipoles grow as one over that gap, and a shift doesn't shrink them, so the absorption near the edge can be far too high. So none of the figures in these notes is given as a value.", "Optical spectrum by independent particles, in the DFT code with r²SCAN+rVV10, without excitons, local fields, phonons or spin–orbit coupling. Every transition is moved up by 0.34 eV, which makes the least direct gap 0.47 eV, as in HSE06. That is also its band gap. The calculated cell is nearly 2 copies of a smaller one, whose bands it folds together, so the least direct gap here may be an indirect gap of that smaller cell.", "The transition across r²SCAN+rVV10's least direct gap, at Γ in this cell's folded zone, is weak: its Kane energy 2|p|²/m is 0.92 eV, as a mean over polarisations. Both ends of the gap are degenerate there, and the Kane energy is for one state at one end, summed over those at the other. If their numbers differ, that one state is at the end with fewer. The first one at that point whose mean Kane energy is 1 eV or more lies 2.54 eV higher.", "Averaged over polarisations, absorption reaches 1 per μm (10⁴ cm⁻¹) at 0.47 eV, which is at the band gap of 0.47 eV, and 10 per μm at 0.72 eV. At 589 nm (2.10 eV) it is 1.4 per μm.", "Up to 7 eV, the mean ε₂, smoothed by 0.1 eV, has peaks of 7.9 at 0.7 eV and 11 at 4.9 eV.", "With the ions held, the mean permittivity is 11.60 in the static limit, for a long-wave index of 3.41. At 589 nm the refractive index is 3.00. That photon's energy lies above the direct gap, so the index there is the real part of a complex one, and can change fast with the wavelength. The index rises by 0.3310 from 656 to 486 nm, for an Abbe number of 6.0, which doesn't count, since the crystal absorbs at or near those wavelengths.", "Sunlight (AM1.5G) offers 66.8 mA/cm² above the band gap of 0.47 eV, of which a film 500 nm thick on a mirror, with no reflection at its front, absorbs 61.8. With only the radiative loss of a perfect absorber with that gap, the film's efficiency would be 12.2%.", "The shift exceeds the gap that it corrects, so the strength of the absorption near the edge is uncertain. In a magnet one shift for all transitions is crude, and those within an ion's own shell, which colour many such crystals, are missing. With Tl, spin–orbit coupling could lower the edge by anything from almost nothing to about 1.2 eV, and no value from this spectrum is corrected for that. If p, d or f levels of Tl form a band edge, spin–orbit coupling mixes them, which can brighten a weak or forbidden transition, though not one that parity forbids.", "The remaining notes are on the crystal's structure and ground state.", "The gap depends on the magnetic order: on the k-points of the final runs in r²SCAN+rVV10, an order with opposed spins at +7.1 meV per Mn has a gap about 0.9 eV wider than the given order's.", "Calculated moments can open a gap as narrow as this crystal's in one that is really a metal, as r²SCAN's do in TaSe₂, though a real gap may also be wider."]}, "run_times": {"this_property": ["HSE06 single point with band energies, 2 runs (16 atoms, 3×3×3 k-mesh, bands at 3 k-points, spin-polarised): 30 s to 1.8 min each on 16 vCPUs.", "HSE06 single point with band energies (16 atoms, 3×3×3 k-mesh, bands at 3 k-points, spin-polarised): 48 s on 32 vCPUs (Intel Xeon).", "PBEsol+U single point, 4 runs (16 atoms, 2×2×2 k-mesh, spin-polarised): 11 to 12 s each on 4 vCPUs (Intel Xeon), summing to 47 s.", "PBEsol+U search for the lowest filling of the orbitals (16 atoms, 2×2×2 k-mesh, spin-polarised, light settings): 19 s on 4 vCPUs (Intel Xeon).", "r²SCAN+rVV10 single point with independent-particle optics (16 atoms, 128 k-points, 166 bands, k·p interpolation between the k-points, spin-polarised): 72 s on 16 vCPUs (Intel Xeon).", "r²SCAN+rVV10 single point with independent-particle optics (16 atoms, 128 k-points, 1 k-point for the optics, 31 empty bands, spin-polarised): 64 s on 16 vCPUs (Intel Xeon).", "Together these used 1.7 vCPU-hours."]}}